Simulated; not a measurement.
{"material": "CuAl₂ on AlAs(001)", "family": "metallic compounds on III–V and II–VI semiconductors", "design": {"semiconductor": "AlAs", "face": "(001)", "contact": "CuAl2"}, "name": "CuAl₂ on AlAs(001)", "semiconductor": "AlAs", "semiconductor_face": "(001)", "contact": "CuAl2", "contact_structure": "relaxed from COD 9012196", "contact_space_group": "I4/mcm", "spin": "none, so any magnetic order is left out", "terminating_element": null, "segregated_element": null, "method": "Periodic cells of alternating semiconductor and contact, each with two interfaces and its own orientation of the contact, which takes the strain. The learned potential PET-MAD chose each cell's endings and arrangement. Our DFT code then relaxed all but the semiconductor's middle in r²SCAN (PAW, 480 eV). A barrier joins r²SCAN's Fermi level to the bulk's HSE06 band edges through the electrostatic potential in that middle, with spin–orbit coupling in the valence edge. It and the interface energy are means of the cell's two interfaces. The interface energy is against the bulk semiconductor and the strained contact, whose strain energy is the learned potential's, at the chemical potentials given, which are in the middle of any range that is left free, and against the pure element for any added atoms. That with no reservoir has each cell at the potentials that favour it least, of those that the two crystals allow. A relaxation has settled once its forces are under 0.12 eV/Å and the next step promises under 0.03 eV, or once they are under 0.35 eV/Å and two steps have gained under 0.03 eV.", "check_against_measurements": {"summary": "This method failed its comparison with measurements on such contacts. Against 47 published barriers of cleanly laid contacts on III–V crystals, nearly all pure metals and two on an antimony-covered face, it was 0.30 eV off (root mean square), and 0.19 eV too low on average. The difference between two contacts on one crystal was 0.22 eV off, which is worse than the 0.17 eV of predicting none, though the difference between two semiconductors under one metal did beat that. These compounds, the ordered alloys and interface energies are unchecked. So these values are this method's, and aren't known to be a real contact's.", "properties": {}}, "notes": ["arsenic's chemical potential is against its layers as r²SCAN relaxed them, which lie much further apart than in grey arsenic", "every interface is clean and at 0 K; the search lets the outer 3 to 4 Å of each crystal mix, which for a reactive metal can take up most or all of the contact, as that may be only 11 Å thick", "the search is short and can miss the lowest arrangement, and the barriers have no image lowering or band bending", "the k-mesh is shifted to leave out the zone's centre, so states at a band's very edge aren't sampled; a negative barrier means that the Fermi level lies in the band, and its size is rough", "VASP supplied the band edges' small steps from the k-mesh to the true extrema, and the spin–orbit shift"], "electron_barrier_eV": 0.88, "hole_barrier_eV": 1.11, "hse06_band_gap_eV": 1.99, "interface_energy_J_per_m2": 0.99, "interface_energy_with_no_reservoir_J_per_m2": 1.07, "values_are": "means over the cells", "cells_without_a_result": 0, "barrier_standard_error_eV": 0.07, "barrier_standard_error_is": "from the difference between a cell's two interfaces", "chemical_potentials_against_the_elements_eV": {"Al": -0.12, "As": -1.13, "Cu": -0.24}, "cells": [{"contact_face": "(110)", "contact_strains_percent": [0.3, -5.3], "area_angstrom2": 96.7, "formula": "Al118As42Cu41", "electron_barrier_eV": 0.85, "hole_barrier_eV": 1.14, "interface_energy_J_per_m2": 0.88, "rough_electron_barriers_at_the_semiconductors_upper_and_lower_faces_from_the_field_in_its_middle_eV": [0.55, 1.15], "k_mesh": [4, 2, 1], "largest_force_eV_per_angstrom": 0.052, "relaxation_settled": true, "thickest_mixed_layer_angstrom": 0.0, "contact_atoms": 111, "contact_atoms_over_3.6_angstrom_from_the_semiconductors": 79, "structure_from_the_learned_potential": {"lattice_angstrom": [[-8.028, 0.0, 0.0], [-4.014, -12.041, 0.0], [-1.988, -4.26, 37.615]], "species": ["Al", "Al", "Al", "Al", "Al", "Al", "Al", "Al", "Al", "Al", "Al", "Al", "Al", "Al", "Al", "Cu", "Cu", "Cu", "Cu", "Cu", "Cu", "Cu", "Cu", "Cu", "Cu", "Al", "Al", "Al", "Al", "Al", "Cu", "Al", "Al", "Al", "Al", "Al", "Al", "As", "As", "As", "As", "As", "As", "Al", "Al", "Al", "Al", "Al", "Al", "As", "As", "As", "As", "As", "As", "Al", "Al", "Al", "Al", "Al", "Al", "As", "As", "As", "As", "As", "As", "Al", "Al", "Al", "Al", "Al", "Al", "As", "As", "As", "As", "As", "As", "Al", "Al", "Al", "Al", "Al", "Al", "As", "As", "As", "As", "As", "As", "Al", "Al", "Al", "Al", "Al", "Al", "As", "As", "As", "As", "As", "As", "Al", "Al", "Al", "Al", "Al", "Al", "As", "As", "As", "As", "As", "As", "Al", "Al", "Al", "Al", "Al", "Al", "Al", "Al", "Al", "Al", "Al", "Cu", "Cu", "Cu", "Cu", "Cu", "Cu", "Cu", "Cu", "Cu", "Cu", "Al", "Al", "Al", "Al", "Al", "Al", "Al", "Al", "Al", "Al", "Al", "Al", "Al", "Al", "Al", "Al", "Al", "Al", "Al", "Al", "Cu", "Cu", "Cu", "Cu", "Cu", "Cu", "Cu", "Cu", "Cu", "Cu", "Al", "Al", "Al", "Al", "Al", "Al", "Al", "Al", "Al", "Al", "Al", "Al", "Al", "Al", "Al", "Al", "Al", "Al", "Al", "Al", "Cu", "Cu", "Cu", "Cu", "Cu", "Cu", "Cu", "Cu", "Cu", "Cu", "Al", "Al", "Al", "Al", "Al"], "cartesian_positions_angstrom": [[-5.355, -11.762, -14.58], [-10.704, -11.761, -14.576], [-9.377, -9.352, -14.539], [-9.366, -4.557, -14.584], [-6.682, -9.353, -14.536], [-6.689, -4.558, -14.579], [-2.678, -6.959, -14.529], [-5.347, -2.141, -14.591], [-2.683, -2.142, -14.587], [-5.353, -6.961, -14.532], [-8.028, -2.151, -13.664], [-4.013, 0.186, -13.186], [-8.028, -7.016, -13.179], [-4.014, -9.291, -13.174], [-4.014, -4.452, -13.172], [-1.983, -5.735, -12.434], [-6.047, -5.736, -12.43], [-6.01, -10.575, -12.421], [-10.048, -10.574, -12.422], [-1.944, -0.95, -12.409], [-6.087, -0.95, -12.409], [-6.099, -3.324, -12.401], [-1.933, -3.323, -12.397], [-10.042, -8.161, -12.272], [-6.018, -8.162, -12.273], [-8.029, -9.457, -11.791], [-4.017, -2.126, -11.706], [-4.015, -6.825, -11.705], [-8.03, -4.647, -11.445], [-4.016, -11.698, -11.499], [-8.03, -2.134, -11.312], [-5.586, -10.042, -10.026], [-10.472, -10.043, -10.024], [-1.981, -5.991, -10.0], [-6.047, -5.992, -9.999], [-1.934, -1.992, -9.921], [-6.104, -1.989, -9.921], [-10.044, -8.036, -8.594], [-6.008, -8.038, -8.593], [-6.05, -12.0, -8.515], [-10.004, -11.998, -8.515], [-2.053, -4.017, -8.497], [-5.976, -4.016, -8.498], [-8.027, -8.078, -7.144], [-4.012, -8.0, -7.116], [-0.0, -0.006, -7.109], [-8.028, -4.03, -7.112], [-8.028, -12.018, -7.083], [-4.014, -4.004, -7.044], [-8.028, -6.054, -5.715], [-8.028, -2.018, -5.69], [-4.014, -6.025, -5.669], [-4.014, -1.985, -5.669], [-8.027, -10.029, -5.67], [-4.014, -10.023, -5.701], [-6.021, -10.034, -4.257], [-6.021, -6.021, -4.257], [-10.034, -10.034, -4.257], [-2.007, -6.021, -4.257], [-2.007, -2.007, -4.257], [-6.021, -2.007, -4.257], [-6.021, -8.028, -2.838], [-6.021, -4.014, -2.838], [-10.034, -8.028, -2.838], [-2.007, -4.014, -2.838], [-2.007, 0.0, -2.838], [-6.021, 0.0, -2.838], [-4.014, -12.041, -1.419], [-4.014, -8.028, -1.419], [-8.028, -12.041, -1.419], [-8.028, -8.028, -1.419], [-8.028, -4.014, -1.419], [-4.014, -4.014, -1.419], [-4.014, -10.034, 0.0], [-4.014, -6.021, 0.0], [-8.028, -10.034, 0.0], [-8.028, -6.021, 0.0], [-8.028, -2.007, 0.0], [-4.014, -2.007, 0.0], [-6.021, -2.007, 1.419], [-10.034, -10.034, 1.419], [-2.007, -2.007, 1.419], [-6.021, -10.034, 1.419], [-6.021, -6.021, 1.419], [-2.007, -6.021, 1.419], [-10.034, -12.041, 2.838], [-10.034, -8.028, 2.838], [-6.021, -12.041, 2.838], [-6.021, -8.028, 2.838], [-6.021, -4.014, 2.838], [-2.007, -4.014, 2.838], [-4.014, -4.014, 4.257], [-8.028, -12.041, 4.257], [-8.028, -4.014, 4.257], [-4.014, -12.041, 4.257], [-4.014, -8.028, 4.257], [-8.028, -8.028, 4.257], [-3.99, -2.002, 5.71], [-8.028, -10.035, 5.669], [-8.05, -2.002, 5.71], [-4.014, -10.036, 5.669], [-3.99, -6.025, 5.71], [-8.05, -6.025, 5.71], [-6.02, -6.045, 7.065], [-6.02, -1.978, 7.066], [-6.022, -10.069, 7.057], [-10.036, -10.001, 7.056], [-2.006, -6.017, 7.17], [-2.006, -2.007, 7.17], [-6.019, -4.011, 8.468], [-6.022, -8.063, 8.507], [-10.036, -12.006, 8.513], [-10.036, -8.06, 8.573], [-6.022, -12.01, 8.578], [-2.005, -4.013, 8.645], [-7.981, -8.511, 9.922], [-4.062, -8.508, 9.926], [-3.968, -11.543, 9.928], [-8.076, -11.547, 9.93], [-7.896, -4.007, 10.021], [-4.143, -4.006, 10.024], [-6.012, -1.568, 11.419], [-6.012, -6.433, 11.426], [-2.001, -4.001, 11.741], [-10.028, -8.734, 11.809], [-6.015, -11.314, 11.817], [-8.022, -10.023, 11.85], [-4.009, -10.023, 11.855], [-4.048, -2.788, 12.144], [-7.982, -2.788, 12.142], [-7.983, -5.213, 12.143], [-4.046, -5.212, 12.145], [-7.979, -7.602, 12.221], [-4.049, -7.603, 12.224], [-4.05, -0.4, 12.235], [-7.979, -0.402, 12.233], [-6.015, -8.862, 12.976], [-10.028, -11.182, 12.981], [-2.0, -1.64, 13.024], [-6.014, -4.002, 13.044], [-10.027, -6.367, 13.012], [-8.673, -3.998, 14.354], [-8.667, -8.825, 14.328], [-7.366, -11.223, 14.341], [-3.353, -8.826, 14.33], [-3.345, -3.998, 14.356], [-4.657, -11.224, 14.34], [-4.67, -6.401, 14.349], [-7.349, -6.401, 14.35], [-4.67, -1.6, 14.36], [-7.347, -1.6, 14.36], [-6.015, -8.802, 15.681], [-10.028, -6.4, 15.687], [-6.014, -3.991, 15.739], [-2.0, -1.59, 15.702], [-10.028, -11.253, 15.684], [-8.034, -7.613, 16.509], [-4.002, -5.202, 16.512], [-8.03, -2.791, 16.526], [-4.005, -0.388, 16.536], [-4.007, -10.024, 16.476], [-8.026, -10.023, 16.478], [-3.999, -7.613, 16.509], [-8.03, -5.202, 16.514], [-4.002, -2.79, 16.528], [-8.027, -0.388, 16.537], [-10.029, -8.834, 17.326], [-6.015, -6.414, 17.313], [-2.001, -4.0, 17.349], [-6.015, -1.595, 17.367], [-6.015, -11.204, 17.34], [-7.342, -8.822, 18.662], [-3.335, -6.407, 18.676], [-7.342, -3.988, 18.68], [-3.328, -1.583, 18.712], [-11.356, -11.223, 18.693], [-8.688, -11.223, 18.697], [-4.675, -8.823, 18.665], [-8.683, -6.406, 18.68], [-4.674, -3.988, 18.683], [-0.66, -1.582, 18.714], [-6.01, -11.24, 20.036], [-10.023, -8.853, 20.013], [-6.01, -6.399, 19.995], [-1.996, -3.951, 20.031], [-6.01, -1.566, 20.056], [-8.006, -10.021, 20.869], [-4.039, -7.624, 20.827], [-7.989, -5.184, 20.835], [-4.018, -2.782, 20.883], [-8.018, -0.378, 20.899], [-4.005, -0.378, 20.9], [-4.017, -10.021, 20.87], [-7.985, -7.623, 20.829], [-4.034, -5.184, 20.836], [-8.005, -2.781, 20.884], [-10.024, -11.201, 21.725], [-6.01, -8.816, 21.746], [-10.026, -6.409, 21.36], [-6.01, -3.998, 21.742], [-1.997, -1.596, 21.722]]}, "structure_relaxed_in_r2scan": {"lattice_angstrom": [[-8.028, 0.0, 0.0], [-4.014, -12.041, 0.0], [-2.0, -4.354, 37.672]], "species": ["Al", "Al", "Al", "Al", "Al", "Al", "Al", "Al", "Al", "Al", "Al", "Al", "Al", "Al", "Al", "Cu", "Cu", "Cu", "Cu", "Cu", "Cu", "Cu", "Cu", "Cu", "Cu", "Al", "Al", "Al", "Al", "Al", "Cu", "Al", "Al", "Al", "Al", "Al", "Al", "As", "As", "As", "As", "As", "As", "Al", "Al", "Al", "Al", "Al", "Al", "As", "As", "As", "As", "As", "As", "Al", "Al", "Al", "Al", "Al", "Al", "As", "As", "As", "As", "As", "As", "Al", "Al", "Al", "Al", "Al", "Al", "As", "As", "As", "As", "As", "As", "Al", "Al", "Al", "Al", "Al", "Al", "As", "As", "As", "As", "As", "As", "Al", "Al", "Al", "Al", "Al", "Al", "As", "As", "As", "As", "As", "As", "Al", "Al", "Al", "Al", "Al", "Al", "As", "As", "As", "As", "As", "As", "Al", "Al", "Al", "Al", "Al", "Al", "Al", "Al", "Al", "Al", "Al", "Cu", "Cu", "Cu", "Cu", "Cu", "Cu", "Cu", "Cu", "Cu", "Cu", "Al", "Al", "Al", "Al", "Al", "Al", "Al", "Al", "Al", "Al", "Al", "Al", "Al", "Al", "Al", "Al", "Al", "Al", "Al", "Al", "Cu", "Cu", "Cu", "Cu", "Cu", "Cu", "Cu", "Cu", "Cu", "Cu", "Al", "Al", "Al", "Al", "Al", "Al", "Al", "Al", "Al", "Al", "Al", "Al", "Al", "Al", "Al", "Al", "Al", "Al", "Al", "Al", "Cu", "Cu", "Cu", "Cu", "Cu", "Cu", "Cu", "Cu", "Cu", "Cu", "Al", "Al", "Al", "Al", "Al"], "cartesian_positions_angstrom": [[-5.348, -11.735, -14.602], [-10.719, -11.723, -14.597], [-9.368, -9.334, -14.559], [-9.35, -4.536, -14.602], [-6.696, -9.33, -14.564], [-6.691, -4.526, -14.611], [-2.675, -6.909, -14.552], [-5.342, -2.114, -14.622], [-2.681, -2.102, -14.622], [-5.336, -6.912, -14.555], [-8.026, -2.125, -13.636], [-4.01, 0.22, -13.194], [-8.031, -6.982, -13.197], [-4.009, -9.313, -13.175], [-4.015, -4.497, -13.186], [-1.979, -5.729, -12.413], [-6.049, -5.73, -12.418], [-6.013, -10.563, -12.42], [-10.039, -10.563, -12.417], [-1.939, -0.94, -12.43], [-6.084, -0.938, -12.43], [-6.1, -3.319, -12.433], [-1.929, -3.32, -12.426], [-10.036, -8.152, -12.32], [-6.014, -8.151, -12.347], [-8.022, -9.432, -11.754], [-4.014, -2.128, -11.775], [-4.016, -6.848, -11.702], [-8.024, -4.639, -11.443], [-4.014, -11.684, -11.546], [-8.026, -2.128, -11.299], [-5.588, -10.056, -10.014], [-10.473, -10.054, -10.014], [-1.966, -6.01, -9.979], [-6.06, -6.01, -9.98], [-1.92, -2.013, -9.918], [-6.101, -2.01, -9.921], [-10.04, -8.05, -8.574], [-6.015, -8.051, -8.572], [-6.051, -12.018, -8.514], [-10.004, -12.016, -8.516], [-2.055, -4.03, -8.486], [-5.972, -4.027, -8.488], [-8.026, -8.081, -7.129], [-4.014, -8.011, -7.113], [-0.0, -0.017, -7.114], [-8.026, -4.035, -7.108], [-8.028, -12.028, -7.082], [-4.014, -4.015, -7.034], [-8.028, -6.056, -5.698], [-8.028, -2.022, -5.679], [-4.014, -6.034, -5.655], [-4.014, -1.992, -5.656], [-8.028, -10.038, -5.657], [-4.014, -10.033, -5.69], [-6.021, -10.034, -4.257], [-6.021, -6.021, -4.257], [-10.034, -10.034, -4.257], [-2.007, -6.021, -4.257], [-2.007, -2.007, -4.257], [-6.021, -2.007, -4.257], [-6.021, -8.028, -2.838], [-6.021, -4.014, -2.838], [-10.034, -8.028, -2.838], [-2.007, -4.014, -2.838], [-2.007, 0.0, -2.838], [-6.021, 0.0, -2.838], [-4.014, -12.041, -1.419], [-4.014, -8.028, -1.419], [-8.028, -12.041, -1.419], [-8.028, -8.028, -1.419], [-8.028, -4.014, -1.419], [-4.014, -4.014, -1.419], [-4.014, -10.034, 0.0], [-4.014, -6.021, 0.0], [-8.028, -10.034, 0.0], [-8.028, -6.021, 0.0], [-8.028, -2.007, 0.0], [-4.014, -2.007, 0.0], [-6.021, -2.007, 1.419], [-10.034, -10.034, 1.419], [-2.007, -2.007, 1.419], [-6.021, -10.034, 1.419], [-6.021, -6.021, 1.419], [-2.007, -6.021, 1.419], [-10.034, -12.041, 2.838], [-10.034, -8.028, 2.838], [-6.021, -12.041, 2.838], [-6.021, -8.028, 2.838], [-6.021, -4.014, 2.838], [-2.007, -4.014, 2.838], [-4.014, -4.014, 4.257], [-8.028, -12.041, 4.257], [-8.028, -4.014, 4.257], [-4.014, -12.041, 4.257], [-4.014, -8.028, 4.257], [-8.028, -8.028, 4.257], [-3.99, -2.0, 5.697], [-8.027, -10.032, 5.657], [-8.05, -2.0, 5.699], [-4.012, -10.032, 5.66], [-3.988, -6.022, 5.695], [-8.049, -6.022, 5.695], [-6.018, -6.041, 7.063], [-6.019, -1.966, 7.068], [-6.021, -10.068, 7.059], [-10.031, -9.982, 7.062], [-2.005, -6.01, 7.168], [-2.007, -1.997, 7.171], [-6.017, -4.003, 8.448], [-6.016, -8.053, 8.488], [-10.033, -11.99, 8.497], [-10.03, -8.04, 8.568], [-6.022, -12.0, 8.572], [-2.005, -4.003, 8.629], [-7.966, -8.488, 9.924], [-4.066, -8.506, 9.919], [-3.958, -11.541, 9.928], [-8.081, -11.55, 9.933], [-7.89, -3.986, 10.01], [-4.146, -4.001, 10.014], [-6.016, -1.559, 11.398], [-6.013, -6.415, 11.399], [-2.001, -3.988, 11.739], [-10.031, -8.735, 11.802], [-6.015, -11.302, 11.806], [-8.02, -10.011, 11.881], [-4.011, -10.013, 11.891], [-4.049, -2.781, 12.139], [-7.978, -2.786, 12.144], [-7.982, -5.202, 12.129], [-4.053, -5.196, 12.142], [-7.98, -7.58, 12.206], [-4.05, -7.578, 12.196], [-4.05, -0.403, 12.21], [-7.98, -0.405, 12.204], [-6.016, -8.828, 12.964], [-10.025, -11.199, 12.967], [-2.001, -1.619, 13.034], [-6.016, -3.991, 13.04], [-10.03, -6.359, 13.014], [-8.688, -3.988, 14.351], [-8.688, -8.814, 14.318], [-7.353, -11.239, 14.337], [-3.345, -8.815, 14.315], [-3.339, -3.996, 14.351], [-4.671, -11.238, 14.333], [-4.684, -6.394, 14.347], [-7.345, -6.392, 14.349], [-4.689, -1.598, 14.363], [-7.34, -1.599, 14.358], [-6.012, -8.817, 15.632], [-10.025, -6.405, 15.677], [-6.012, -3.992, 15.705], [-2.0, -1.586, 15.689], [-10.027, -11.266, 15.641], [-8.026, -7.619, 16.511], [-3.996, -5.206, 16.508], [-8.027, -2.793, 16.535], [-4.001, -0.388, 16.531], [-3.998, -10.025, 16.471], [-8.027, -10.024, 16.475], [-3.999, -7.622, 16.507], [-8.027, -5.202, 16.506], [-4.002, -2.795, 16.537], [-8.026, -0.388, 16.528], [-10.025, -8.824, 17.357], [-6.013, -6.411, 17.285], [-1.999, -4.003, 17.362], [-6.013, -1.577, 17.351], [-6.012, -11.218, 17.346], [-7.33, -8.843, 18.671], [-3.325, -6.424, 18.686], [-7.334, -3.999, 18.69], [-3.319, -1.591, 18.722], [-11.353, -11.241, 18.707], [-8.711, -11.24, 18.705], [-4.69, -8.844, 18.674], [-8.693, -6.424, 18.689], [-4.693, -4.0, 18.691], [-0.68, -1.592, 18.722], [-6.009, -11.272, 20.052], [-10.029, -8.856, 20.044], [-6.011, -6.424, 20.01], [-1.995, -4.002, 20.046], [-6.013, -1.589, 20.071], [-8.004, -10.048, 20.891], [-4.037, -7.646, 20.847], [-7.989, -5.216, 20.851], [-4.008, -2.811, 20.911], [-8.015, -0.408, 20.918], [-4.008, -0.407, 20.921], [-4.02, -10.045, 20.896], [-7.986, -7.649, 20.848], [-4.033, -5.214, 20.851], [-8.012, -2.814, 20.913], [-10.028, -11.232, 21.78], [-6.01, -8.837, 21.808], [-10.026, -6.427, 21.461], [-6.011, -4.04, 21.802], [-1.996, -1.597, 21.785]]}}, {"contact_face": "(101)", "contact_strains_percent": [4.5, 0.4], "area_angstrom2": 96.7, "formula": "Al112As43Cu34", "electron_barrier_eV": 0.91, "hole_barrier_eV": 1.08, "interface_energy_J_per_m2": 1.11, "k_mesh": [4, 2, 1], "largest_force_eV_per_angstrom": 0.046, "relaxation_settled": true, "thickest_mixed_layer_angstrom": 0.0, "contact_atoms": 98, "contact_atoms_over_3.6_angstrom_from_the_semiconductors": 69, "structure_from_the_learned_potential": {"lattice_angstrom": [[8.028, 0.0, 0.0], [0.0, 12.041, 0.0], [0.97, -1.761, 36.992]], "species": ["Al", "Al", "Al", "Al", "Cu", "Cu", "Cu", "Cu", "Al", "Al", "Al", "Al", "Al", "Al", "Al", "Al", "Cu", "Cu", "Cu", "Cu", "Al", "Al", "Al", "Al", "Cu", "Al", "Al", "Al", "Al", "Al", "Al", "As", "As", "As", "As", "As", "As", "Al", "Al", "Al", "Al", "Al", "Al", "As", "As", "As", "As", "As", "As", "Al", "Al", "Al", "Al", "Al", "Al", "As", "As", "As", "As", "As", "As", "Al", "Al", "Al", "Al", "Al", "Al", "As", "As", "As", "As", "As", "As", "Al", "Al", "Al", "Al", "Al", "Al", "As", "As", "As", "As", "As", "As", "Al", "Al", "Al", "Al", "Al", "Al", "As", "As", "As", "As", "As", "As", "Al", "Al", "Al", "Al", "Al", "Al", "As", "As", "As", "As", "As", "As", "Al", "Al", "Al", "Al", "Al", "Al", "As", "Cu", "Al", "Al", "Al", "Cu", "Al", "Cu", "Cu", "Cu", "Al", "Al", "Al", "Al", "Al", "Al", "Al", "Al", "Cu", "Cu", "Cu", "Cu", "Al", "Al", "Al", "Al", "Al", "Al", "Al", "Al", "Cu", "Cu", "Cu", "Cu", "Al", "Al", "Al", "Al", "Al", "Al", "Al", "Al", "Cu", "Cu", "Cu", "Cu", "Al", "Al", "Al", "Al", "Al", "Al", "Al", "Al", "Cu", "Cu", "Cu", "Cu", "Al", "Al", "Al", "Al", "Al", "Al", "Al", "Al", "Cu", "Cu", "Cu", "Cu", "Al", "Al", "Al", "Al"], "cartesian_positions_angstrom": [[6.954, 2.359, -14.288], [2.911, 11.41, -14.265], [6.887, 8.352, -14.224], [2.923, 5.35, -14.17], [4.541, 1.409, -13.886], [0.486, 10.395, -13.899], [4.504, 7.393, -13.78], [0.52, 4.413, -13.727], [2.108, 8.448, -13.612], [2.206, 2.384, -13.498], [6.092, 5.31, -13.447], [6.108, 11.346, -13.463], [0.563, 0.35, -12.443], [4.506, 3.323, -12.225], [4.505, 9.455, -12.18], [0.417, 6.379, -12.159], [6.255, 1.406, -12.132], [2.217, 10.484, -12.086], [6.151, 7.409, -11.974], [2.204, 4.391, -11.871], [-0.005, 9.181, -11.802], [0.121, 2.886, -11.721], [3.927, 0.293, -11.716], [4.079, 6.067, -11.605], [2.297, 8.016, -11.21], [2.303, 2.063, -10.236], [6.216, 9.941, -10.032], [6.599, 6.077, -9.952], [5.668, 1.97, -9.917], [1.517, 5.937, -9.814], [1.502, 10.134, -9.816], [6.065, 4.029, -8.605], [5.949, 11.972, -8.557], [1.885, 0.134, -8.544], [2.034, 8.051, -8.547], [2.093, 3.933, -8.518], [6.072, 8.017, -8.48], [0.04, 3.958, -7.132], [3.932, 12.014, -7.127], [4.078, 4.055, -7.101], [4.053, 8.022, -7.104], [7.955, 0.034, -7.085], [0.016, 8.033, -7.057], [4.023, 2.005, -5.719], [4.019, 6.035, -5.674], [4.001, 10.028, -5.69], [8.011, 2.01, -5.66], [8.042, 5.986, -5.704], [8.033, 10.055, -5.677], [6.021, 10.034, -4.257], [6.021, 2.007, -4.257], [6.021, 6.021, -4.257], [2.007, 10.034, -4.257], [2.007, 2.007, -4.257], [2.007, 6.021, -4.257], [6.021, 0.0, -2.838], [6.021, 4.014, -2.838], [6.021, 8.028, -2.838], [2.007, 12.041, -2.838], [2.007, 4.014, -2.838], [2.007, 8.028, -2.838], [0.0, 8.028, -1.419], [0.0, 0.0, -1.419], [0.0, 4.014, -1.419], [4.014, 8.028, -1.419], [4.014, 0.0, -1.419], [4.014, 4.014, -1.419], [0.0, 10.034, 0.0], [0.0, 2.007, 0.0], [0.0, 6.021, 0.0], [4.014, 10.034, 0.0], [4.014, 2.007, 0.0], [4.014, 6.021, 0.0], [2.007, 6.021, 1.419], [2.007, 10.034, 1.419], [2.007, 2.007, 1.419], [6.021, 6.021, 1.419], [6.021, 10.034, 1.419], [6.021, 2.007, 1.419], [2.007, 8.028, 2.838], [2.007, 0.0, 2.838], [2.007, 4.014, 2.838], [6.021, 8.028, 2.838], [6.021, 0.0, 2.838], [6.021, 4.014, 2.838], [4.014, 4.014, 4.257], [4.014, 8.028, 4.257], [4.014, 0.0, 4.257], [8.028, 4.014, 4.257], [8.028, 8.028, 4.257], [8.028, 0.0, 4.257], [3.998, 6.013, 5.66], [4.02, 10.05, 5.737], [4.014, 2.014, 5.714], [7.998, 6.012, 5.634], [8.047, 10.022, 5.712], [8.03, 2.017, 5.664], [1.965, 6.006, 7.019], [6.01, 5.982, 7.049], [6.054, 1.98, 7.1], [1.978, 2.1, 7.108], [6.048, 10.019, 7.144], [2.01, 10.04, 7.174], [1.99, 0.105, 8.536], [5.998, 7.944, 8.502], [2.028, 7.92, 8.518], [5.998, 3.993, 8.508], [6.216, 12.046, 8.587], [1.872, 4.118, 8.554], [4.093, 0.173, 9.8], [8.025, 7.788, 9.892], [3.97, 4.082, 9.904], [4.022, 7.445, 9.98], [7.845, 4.379, 10.142], [0.157, 0.412, 10.214], [3.9, 9.846, 10.736], [3.749, 2.087, 11.45], [1.639, 10.1, 11.732], [6.575, 6.366, 11.71], [2.015, 3.907, 11.799], [3.933, 5.763, 11.821], [5.983, 0.987, 11.902], [7.916, 2.515, 11.892], [7.867, 8.52, 12.142], [3.866, 11.748, 12.253], [5.516, 3.622, 12.404], [1.528, 6.576, 12.482], [1.562, 0.629, 12.589], [5.592, 9.545, 12.6], [7.909, 4.62, 13.567], [3.903, 7.632, 13.598], [7.882, 10.634, 13.674], [3.987, 1.664, 13.844], [5.5, 5.614, 13.862], [1.51, 8.683, 13.931], [1.512, 2.7, 13.93], [5.573, 11.671, 14.004], [3.137, 4.758, 14.284], [7.19, 1.7, 14.312], [7.088, 7.67, 14.316], [3.105, 10.731, 14.39], [5.521, 9.605, 15.46], [1.502, 6.616, 15.424], [5.536, 3.606, 15.429], [1.534, 0.654, 15.494], [7.151, 11.671, 15.83], [3.086, 8.639, 15.79], [7.11, 5.626, 15.772], [3.09, 2.693, 15.843], [4.755, 0.573, 16.245], [0.7, 9.606, 16.18], [4.727, 6.605, 16.107], [0.69, 3.619, 16.147], [7.102, 7.692, 17.263], [3.116, 4.737, 17.284], [7.146, 1.71, 17.287], [3.104, 10.709, 17.268], [0.701, 11.7, 17.65], [4.692, 8.666, 17.624], [0.69, 5.672, 17.625], [4.724, 2.683, 17.645], [6.305, 10.717, 18.012], [2.284, 7.698, 17.984], [6.315, 4.709, 17.996], [2.301, 1.726, 18.034], [0.674, 9.614, 19.093], [4.689, 6.604, 19.108], [0.687, 3.626, 19.137], [4.721, 0.618, 19.112], [2.305, 11.674, 19.454], [6.28, 8.635, 19.464], [2.285, 5.636, 19.483], [6.326, 2.645, 19.485], [7.93, 0.623, 19.841], [3.894, 9.635, 19.813], [7.884, 6.601, 19.816], [3.901, 3.605, 19.851], [2.257, 7.73, 20.875], [6.306, 4.697, 20.984], [2.294, 1.701, 20.999], [6.309, 10.717, 20.931], [3.896, 11.705, 21.28], [7.869, 8.666, 21.287], [3.898, 5.66, 21.324], [7.931, 2.689, 21.348], [1.471, 10.69, 21.599], [5.489, 7.695, 21.7], [1.492, 4.697, 21.713], [5.487, 1.716, 21.665]]}, "structure_relaxed_in_r2scan": {"lattice_angstrom": [[8.028, 0.0, 0.0], [0.0, 12.041, 0.0], [0.876, -1.751, 36.974]], "species": ["Al", "Al", "Al", "Al", "Cu", "Cu", "Cu", "Cu", "Al", "Al", "Al", "Al", "Al", "Al", "Al", "Al", "Cu", "Cu", "Cu", "Cu", "Al", "Al", "Al", "Al", "Cu", "Al", "Al", "Al", "Al", "Al", "Al", "As", "As", "As", "As", "As", "As", "Al", "Al", "Al", "Al", "Al", "Al", "As", "As", "As", "As", "As", "As", "Al", "Al", "Al", "Al", "Al", "Al", "As", "As", "As", "As", "As", "As", "Al", "Al", "Al", "Al", "Al", "Al", "As", "As", "As", "As", "As", "As", "Al", "Al", "Al", "Al", "Al", "Al", "As", "As", "As", "As", "As", "As", "Al", "Al", "Al", "Al", "Al", "Al", "As", "As", "As", "As", "As", "As", "Al", "Al", "Al", "Al", "Al", "Al", "As", "As", "As", "As", "As", "As", "Al", "Al", "Al", "Al", "Al", "Al", "As", "Cu", "Al", "Al", "Al", "Cu", "Al", "Cu", "Cu", "Cu", "Al", "Al", "Al", "Al", "Al", "Al", "Al", "Al", "Cu", "Cu", "Cu", "Cu", "Al", "Al", "Al", "Al", "Al", "Al", "Al", "Al", "Cu", "Cu", "Cu", "Cu", "Al", "Al", "Al", "Al", "Al", "Al", "Al", "Al", "Cu", "Cu", "Cu", "Cu", "Al", "Al", "Al", "Al", "Al", "Al", "Al", "Al", "Cu", "Cu", "Cu", "Cu", "Al", "Al", "Al", "Al", "Al", "Al", "Al", "Al", "Cu", "Cu", "Cu", "Cu", "Al", "Al", "Al", "Al"], "cartesian_positions_angstrom": [[7.021, 2.35, -14.258], [2.981, 11.389, -14.243], [6.961, 8.341, -14.188], [2.969, 5.346, -14.135], [4.573, 1.4, -13.917], [0.543, 10.382, -13.901], [4.528, 7.389, -13.779], [0.534, 4.403, -13.701], [2.115, 8.409, -13.578], [2.194, 2.324, -13.493], [6.116, 5.344, -13.454], [6.101, 11.34, -13.472], [0.56, 0.345, -12.498], [4.534, 3.366, -12.353], [4.498, 9.456, -12.195], [0.424, 6.436, -12.195], [6.24, 1.392, -12.15], [2.254, 10.498, -12.058], [6.15, 7.449, -11.957], [2.214, 4.36, -11.883], [-0.01, 9.226, -11.815], [0.109, 2.858, -11.719], [3.83, 0.474, -11.729], [4.054, 6.079, -11.63], [2.272, 8.085, -11.154], [2.232, 2.106, -10.192], [6.288, 9.912, -9.974], [6.6, 6.074, -9.977], [5.718, 1.966, -9.941], [1.606, 5.925, -9.869], [1.401, 10.145, -9.793], [6.057, 4.025, -8.615], [5.931, 11.972, -8.566], [1.858, 0.142, -8.548], [2.006, 8.047, -8.543], [2.091, 3.958, -8.48], [6.063, 7.981, -8.472], [0.028, 3.955, -7.127], [3.914, 12.014, -7.144], [4.083, 4.054, -7.087], [4.034, 8.02, -7.112], [7.934, 0.027, -7.089], [0.002, 8.023, -7.05], [4.021, 1.998, -5.711], [4.019, 6.039, -5.666], [4.0, 10.029, -5.693], [8.009, 2.004, -5.655], [8.037, 5.98, -5.69], [8.029, 10.051, -5.671], [6.021, 10.034, -4.257], [6.021, 2.007, -4.257], [6.021, 6.021, -4.257], [2.007, 10.034, -4.257], [2.007, 2.007, -4.257], [2.007, 6.021, -4.257], [6.021, 0.0, -2.838], [6.021, 4.014, -2.838], [6.021, 8.028, -2.838], [2.007, 12.041, -2.838], [2.007, 4.014, -2.838], [2.007, 8.028, -2.838], [0.0, 8.028, -1.419], [0.0, 0.0, -1.419], [0.0, 4.014, -1.419], [4.014, 8.028, -1.419], [4.014, 0.0, -1.419], [4.014, 4.014, -1.419], [0.0, 10.034, 0.0], [0.0, 2.007, 0.0], [0.0, 6.021, 0.0], [4.014, 10.034, 0.0], [4.014, 2.007, 0.0], [4.014, 6.021, 0.0], [2.007, 6.021, 1.419], [2.007, 10.034, 1.419], [2.007, 2.007, 1.419], [6.021, 6.021, 1.419], [6.021, 10.034, 1.419], [6.021, 2.007, 1.419], [2.007, 8.028, 2.838], [2.007, 0.0, 2.838], [2.007, 4.014, 2.838], [6.021, 8.028, 2.838], [6.021, 0.0, 2.838], [6.021, 4.014, 2.838], [4.014, 4.014, 4.257], [4.014, 8.028, 4.257], [4.014, 0.0, 4.257], [8.028, 4.014, 4.257], [8.028, 8.028, 4.257], [8.028, 0.0, 4.257], [3.999, 6.014, 5.651], [4.018, 10.045, 5.726], [4.013, 2.01, 5.704], [7.993, 6.014, 5.629], [8.04, 10.022, 5.705], [8.024, 2.016, 5.658], [1.962, 6.004, 7.018], [6.009, 5.979, 7.06], [6.049, 1.984, 7.11], [1.974, 2.09, 7.103], [6.041, 10.017, 7.154], [2.006, 10.029, 7.166], [1.986, 0.088, 8.518], [5.986, 7.94, 8.51], [2.023, 7.916, 8.511], [5.989, 3.994, 8.518], [6.217, 12.047, 8.588], [1.864, 4.11, 8.538], [4.081, 0.182, 9.795], [8.02, 7.829, 9.893], [3.95, 4.088, 9.904], [4.005, 7.443, 9.995], [7.853, 4.32, 10.142], [0.168, 0.419, 10.201], [3.947, 9.85, 10.742], [3.792, 2.098, 11.43], [1.679, 10.121, 11.736], [6.693, 6.324, 11.762], [2.046, 3.878, 11.825], [3.95, 5.773, 11.839], [5.984, 1.015, 11.906], [7.944, 2.491, 11.893], [7.88, 8.564, 12.137], [3.864, 11.753, 12.252], [5.57, 3.616, 12.453], [1.554, 6.583, 12.539], [1.587, 0.64, 12.61], [5.62, 9.576, 12.598], [7.991, 4.648, 13.633], [3.956, 7.649, 13.614], [7.909, 10.649, 13.686], [4.004, 1.691, 13.829], [5.526, 5.62, 13.885], [1.525, 8.694, 13.933], [1.522, 2.698, 13.957], [5.586, 11.699, 13.994], [3.146, 4.744, 14.26], [7.186, 1.694, 14.298], [7.105, 7.662, 14.301], [3.08, 10.73, 14.37], [5.537, 9.61, 15.434], [1.504, 6.622, 15.446], [5.561, 3.606, 15.46], [1.559, 0.648, 15.498], [7.15, 11.666, 15.835], [3.093, 8.642, 15.792], [7.127, 5.625, 15.795], [3.111, 2.7, 15.844], [4.751, 0.601, 16.228], [0.688, 9.593, 16.184], [4.737, 6.61, 16.126], [0.707, 3.609, 16.189], [7.125, 7.675, 17.301], [3.118, 4.731, 17.314], [7.133, 1.707, 17.305], [3.119, 10.723, 17.269], [0.694, 11.708, 17.644], [4.699, 8.679, 17.61], [0.708, 5.675, 17.643], [4.73, 2.699, 17.65], [6.299, 10.705, 18.0], [2.282, 7.694, 17.971], [6.342, 4.691, 17.992], [2.311, 1.716, 18.009], [0.67, 9.613, 19.091], [4.7, 6.583, 19.081], [0.702, 3.613, 19.14], [4.722, 0.623, 19.111], [2.287, 11.676, 19.438], [6.268, 8.624, 19.459], [2.282, 5.637, 19.501], [6.317, 2.638, 19.496], [7.884, 0.61, 19.821], [3.876, 9.633, 19.79], [7.858, 6.592, 19.814], [3.888, 3.604, 19.84], [2.247, 7.735, 20.882], [6.275, 4.692, 20.987], [2.27, 1.714, 20.981], [6.279, 10.701, 20.924], [3.854, 11.706, 21.248], [7.848, 8.677, 21.276], [3.878, 5.675, 21.311], [7.909, 2.689, 21.333], [1.431, 10.697, 21.577], [5.469, 7.702, 21.68], [1.444, 4.707, 21.716], [5.435, 1.732, 21.65]]}}, {"contact_face": "(110)", "contact_strains_percent": [-0.9, -4.2], "area_angstrom2": 96.7, "formula": "Al118As42Cu40", "electron_barrier_eV": 0.85, "hole_barrier_eV": 1.14, "interface_energy_J_per_m2": 1.01, "k_mesh": [4, 2, 1], "largest_force_eV_per_angstrom": 0.031, "relaxation_settled": true, "thickest_mixed_layer_angstrom": 0.0, "contact_atoms": 110, "contact_atoms_over_3.6_angstrom_from_the_semiconductors": 71, "structure_from_the_learned_potential": {"lattice_angstrom": [[-8.028, 0.0, 0.0], [-4.014, -12.041, 0.0], [-2.008, 0.379, 37.205]], "species": ["Al", "Al", "Al", "Al", "Al", "Al", "Al", "Al", "Al", "Al", "Al", "Al", "Al", "Al", "Al", "Cu", "Cu", "Cu", "Cu", "Cu", "Cu", "Cu", "Cu", "Cu", "Cu", "Al", "Al", "Al", "Al", "Al", "Al", "Al", "Al", "Al", "Al", "Al", "As", "As", "As", "As", "As", "As", "Al", "Al", "Al", "Al", "Al", "Al", "As", "As", "As", "As", "As", "As", "Al", "Al", "Al", "Al", "Al", "Al", "As", "As", "As", "As", "As", "As", "Al", "Al", "Al", "Al", "Al", "Al", "As", "As", "As", "As", "As", "As", "Al", "Al", "Al", "Al", "Al", "Al", "As", "As", "As", "As", "As", "As", "Al", "Al", "Al", "Al", "Al", "Al", "As", "As", "As", "As", "As", "As", "Al", "Al", "Al", "Al", "Al", "Al", "As", "As", "As", "As", "As", "As", "Al", "Al", "Al", "Al", "Al", "Al", "Al", "Al", "Al", "Al", "Al", "Cu", "Cu", "Cu", "Cu", "Cu", "Cu", "Cu", "Cu", "Cu", "Cu", "Al", "Al", "Al", "Al", "Al", "Al", "Al", "Al", "Al", "Al", "Al", "Al", "Al", "Al", "Al", "Al", "Al", "Al", "Al", "Al", "Cu", "Cu", "Cu", "Cu", "Cu", "Cu", "Cu", "Cu", "Cu", "Cu", "Al", "Al", "Al", "Al", "Al", "Al", "Al", "Al", "Al", "Al", "Al", "Al", "Al", "Al", "Al", "Al", "Al", "Al", "Al", "Al", "Cu", "Cu", "Cu", "Cu", "Cu", "Cu", "Cu", "Cu", "Cu", "Cu", "Al", "Al", "Al", "Al", "Al"], "cartesian_positions_angstrom": [[-7.439, -5.685, -14.332], [-8.64, -3.165, -14.344], [-4.6, -10.337, -14.33], [-7.406, -0.809, -14.333], [-3.379, -3.197, -14.314], [-4.626, -5.567, -14.299], [-7.417, -10.466, -14.297], [-4.642, -0.8, -14.305], [-3.362, -7.969, -14.232], [-8.673, -8.056, -14.23], [-10.021, -10.405, -12.96], [-2.028, -0.774, -12.971], [-2.031, -5.605, -12.959], [-6.003, -3.193, -12.967], [-6.023, -8.004, -12.921], [-6.032, -5.61, -12.292], [-6.012, -10.403, -12.293], [-2.003, -3.159, -12.252], [-6.026, -0.812, -12.238], [-8.037, -4.392, -12.193], [-4.007, -11.621, -12.182], [-10.038, -8.005, -12.089], [-8.03, -9.244, -11.795], [-4.017, -6.766, -11.777], [-4.014, -1.986, -11.758], [-8.018, -11.633, -11.537], [-8.033, -1.985, -11.505], [-4.024, -4.375, -11.538], [-8.004, -6.774, -11.478], [-4.047, -9.233, -11.473], [-9.841, -9.923, -10.07], [-2.209, -6.14, -10.058], [-5.764, -1.937, -9.993], [-2.27, -2.084, -9.988], [-5.81, -6.029, -9.944], [-6.222, -10.023, -9.94], [-9.996, -11.963, -8.564], [-2.045, -4.096, -8.561], [-2.04, -0.039, -8.561], [-5.985, -3.976, -8.559], [-6.019, -8.025, -8.505], [-10.032, -8.034, -8.459], [-12.03, -12.049, -7.158], [-8.036, -4.008, -7.157], [-4.008, -4.031, -7.076], [-8.034, -12.021, -7.078], [-4.006, -8.073, -7.06], [-8.032, -7.983, -7.061], [-8.021, -5.978, -5.683], [-8.028, -2.008, -5.725], [-4.021, -6.044, -5.677], [-4.014, -2.006, -5.685], [-8.019, -10.011, -5.677], [-4.021, -10.079, -5.684], [-6.021, -10.034, -4.257], [-6.021, -6.021, -4.257], [-10.034, -10.034, -4.257], [-2.007, -6.021, -4.257], [-2.007, -2.007, -4.257], [-6.021, -2.007, -4.257], [-6.021, -8.028, -2.838], [-6.021, -4.014, -2.838], [-10.034, -8.028, -2.838], [-2.007, -4.014, -2.838], [-2.007, 0.0, -2.838], [-6.021, 0.0, -2.838], [-4.014, -12.041, -1.419], [-4.014, -8.028, -1.419], [-8.028, -12.041, -1.419], [-8.028, -8.028, -1.419], [-8.028, -4.014, -1.419], [-4.014, -4.014, -1.419], [-4.014, -10.034, 0.0], [-4.014, -6.021, 0.0], [-8.028, -10.034, 0.0], [-8.028, -6.021, 0.0], [-8.028, -2.007, 0.0], [-4.014, -2.007, 0.0], [-6.021, -2.007, 1.419], [-10.034, -10.034, 1.419], [-2.007, -2.007, 1.419], [-6.021, -10.034, 1.419], [-6.021, -6.021, 1.419], [-2.007, -6.021, 1.419], [-10.034, -12.041, 2.838], [-10.034, -8.028, 2.838], [-6.021, -12.041, 2.838], [-6.021, -8.028, 2.838], [-6.021, -4.014, 2.838], [-2.007, -4.014, 2.838], [-4.014, -4.014, 4.257], [-8.028, -12.041, 4.257], [-8.028, -4.014, 4.257], [-4.014, -12.041, 4.257], [-4.014, -8.028, 4.257], [-8.028, -8.028, 4.257], [-4.05, -1.999, 5.658], [-8.028, -10.035, 5.708], [-7.979, -1.997, 5.708], [-4.01, -10.035, 5.708], [-4.063, -6.032, 5.708], [-7.995, -6.03, 5.659], [-2.031, -1.966, 6.998], [-10.014, -6.06, 7.003], [-6.016, -10.01, 7.12], [-10.036, -10.054, 7.129], [-5.977, -2.026, 7.18], [-6.067, -6.005, 7.178], [-2.01, -4.012, 8.295], [-5.943, -12.048, 8.478], [-10.11, -8.017, 8.49], [-6.022, -4.017, 8.647], [-6.148, -8.033, 8.651], [-5.892, 0.001, 8.655], [-7.992, -0.793, 9.825], [-4.058, -7.236, 9.831], [-8.334, -3.491, 9.951], [-3.707, -4.548, 9.954], [-3.754, -0.037, 10.149], [-8.273, -7.983, 10.156], [-6.018, -4.024, 11.265], [-10.128, -11.247, 11.341], [-5.92, -8.845, 11.346], [-1.932, -1.651, 11.548], [-10.108, -6.402, 11.55], [-8.022, -10.044, 11.732], [-8.017, -5.259, 11.875], [-4.019, -2.8, 11.894], [-6.014, -11.236, 12.024], [-10.031, -8.86, 12.032], [-2.002, -4.027, 12.029], [-6.004, -6.427, 12.073], [-6.029, -1.626, 12.081], [-8.01, -0.39, 12.236], [-4.022, -7.664, 12.236], [-4.059, -0.37, 12.878], [-7.975, -7.677, 12.882], [-4.009, -10.046, 12.926], [-7.956, -2.901, 12.917], [-4.081, -5.151, 12.919], [-9.392, -5.239, 14.198], [-2.637, -2.813, 14.2], [-9.374, -10.043, 14.206], [-6.666, -10.048, 14.204], [-6.662, -5.208, 14.218], [-5.372, -2.847, 14.217], [-1.392, -0.448, 14.266], [-2.612, -7.604, 14.271], [-5.406, -7.683, 14.282], [-6.623, -0.366, 14.282], [-4.013, -5.228, 15.605], [-8.025, -7.644, 15.582], [-4.012, -0.41, 15.577], [-4.012, -10.046, 15.618], [-8.025, -2.831, 15.604], [-4.006, -2.818, 16.367], [-8.031, -5.242, 16.371], [-8.024, -10.047, 16.373], [-4.011, -7.638, 16.42], [-8.025, -0.418, 16.413], [-2.005, -4.031, 16.411], [-6.022, -6.439, 16.422], [-6.024, -11.261, 16.416], [-10.027, -8.837, 16.423], [-6.015, -1.62, 16.416], [-2.006, -1.626, 17.229], [-6.02, -4.028, 17.204], [-6.022, -8.85, 17.226], [-10.031, -6.43, 17.238], [-10.026, -11.246, 17.219], [-3.389, -4.058, 18.553], [-7.401, -6.459, 18.572], [-7.403, -11.274, 18.565], [-3.383, -8.864, 18.587], [-7.402, -1.645, 18.57], [-4.628, -1.592, 18.558], [-8.647, -4.003, 18.559], [-8.647, -8.816, 18.573], [-4.635, -6.411, 18.585], [-4.632, -11.215, 18.566], [-6.026, -4.025, 19.892], [-10.03, -6.448, 19.924], [-10.029, -11.245, 19.904], [-6.025, -8.825, 19.916], [-2.007, -1.615, 19.913], [-6.019, -1.616, 20.714], [-2.006, -4.034, 20.708], [-10.032, -8.842, 20.746], [-6.021, -6.431, 20.739], [-6.019, -11.239, 20.711], [-4.016, -2.83, 20.721], [-8.026, -5.231, 20.748], [-8.027, -10.042, 20.751], [-4.014, -7.638, 20.77], [-8.025, -0.405, 20.731], [-4.012, -0.422, 21.543], [-8.026, -2.811, 21.546], [-8.025, -7.635, 21.59], [-4.019, -5.228, 21.546], [-4.009, -10.042, 21.549]]}, "structure_relaxed_in_r2scan": {"lattice_angstrom": [[-8.028, 0.0, 0.0], [-4.014, -12.041, 0.0], [-1.995, 0.381, 37.213]], "species": ["Al", "Al", "Al", "Al", "Al", "Al", "Al", "Al", "Al", "Al", "Al", "Al", "Al", "Al", "Al", "Cu", "Cu", "Cu", "Cu", "Cu", "Cu", "Cu", "Cu", "Cu", "Cu", "Al", "Al", "Al", "Al", "Al", "Al", "Al", "Al", "Al", "Al", "Al", "As", "As", "As", "As", "As", "As", "Al", "Al", "Al", "Al", "Al", "Al", "As", "As", "As", "As", "As", "As", "Al", "Al", "Al", "Al", "Al", "Al", "As", "As", "As", "As", "As", "As", "Al", "Al", "Al", "Al", "Al", "Al", "As", "As", "As", "As", "As", "As", "Al", "Al", "Al", "Al", "Al", "Al", "As", "As", "As", "As", "As", "As", "Al", "Al", "Al", "Al", "Al", "Al", "As", "As", "As", "As", "As", "As", "Al", "Al", "Al", "Al", "Al", "Al", "As", "As", "As", "As", "As", "As", "Al", "Al", "Al", "Al", "Al", "Al", "Al", "Al", "Al", "Al", "Al", "Cu", "Cu", "Cu", "Cu", "Cu", "Cu", "Cu", "Cu", "Cu", "Cu", "Al", "Al", "Al", "Al", "Al", "Al", "Al", "Al", "Al", "Al", "Al", "Al", "Al", "Al", "Al", "Al", "Al", "Al", "Al", "Al", "Cu", "Cu", "Cu", "Cu", "Cu", "Cu", "Cu", "Cu", "Cu", "Cu", "Al", "Al", "Al", "Al", "Al", "Al", "Al", "Al", "Al", "Al", "Al", "Al", "Al", "Al", "Al", "Al", "Al", "Al", "Al", "Al", "Cu", "Cu", "Cu", "Cu", "Cu", "Cu", "Cu", "Cu", "Cu", "Cu", "Al", "Al", "Al", "Al", "Al"], "cartesian_positions_angstrom": [[-7.431, -5.676, -14.323], [-8.662, -3.158, -14.341], [-4.616, -10.352, -14.331], [-7.403, -0.83, -14.336], [-3.39, -3.206, -14.304], [-4.621, -5.582, -14.288], [-7.428, -10.449, -14.289], [-4.647, -0.783, -14.306], [-3.362, -8.007, -14.24], [-8.684, -8.023, -14.241], [-10.015, -10.41, -12.935], [-2.014, -0.81, -12.961], [-2.028, -5.62, -12.934], [-6.01, -3.185, -12.957], [-6.026, -8.015, -12.906], [-6.033, -5.6, -12.287], [-6.01, -10.43, -12.294], [-2.0, -3.188, -12.236], [-6.027, -0.807, -12.235], [-8.033, -4.395, -12.177], [-4.01, -11.635, -12.178], [-10.035, -8.019, -12.072], [-8.012, -9.243, -11.8], [-4.029, -6.791, -11.814], [-4.012, -1.996, -11.806], [-8.01, -11.645, -11.528], [-8.029, -1.997, -11.481], [-4.029, -4.387, -11.52], [-7.996, -6.775, -11.459], [-4.047, -9.256, -11.461], [-9.813, -9.884, -10.074], [-2.235, -6.16, -10.071], [-5.726, -1.92, -9.997], [-2.298, -2.089, -9.994], [-5.801, -6.027, -9.94], [-6.226, -10.02, -9.941], [-9.982, -11.943, -8.577], [-2.055, -4.106, -8.572], [-2.042, -0.042, -8.567], [-5.984, -3.966, -8.566], [-6.02, -8.024, -8.499], [-10.036, -8.024, -8.443], [-12.026, -12.045, -7.172], [-8.041, -4.005, -7.168], [-4.01, -4.028, -7.086], [-8.029, -12.021, -7.087], [-4.011, -8.065, -7.055], [-8.031, -7.984, -7.057], [-8.02, -5.972, -5.676], [-8.027, -2.004, -5.721], [-4.024, -6.034, -5.667], [-4.014, -2.004, -5.679], [-8.018, -10.017, -5.668], [-4.021, -10.08, -5.677], [-6.021, -10.034, -4.257], [-6.021, -6.021, -4.257], [-10.034, -10.034, -4.257], [-2.007, -6.021, -4.257], [-2.007, -2.007, -4.257], [-6.021, -2.007, -4.257], [-6.021, -8.028, -2.838], [-6.021, -4.014, -2.838], [-10.034, -8.028, -2.838], [-2.007, -4.014, -2.838], [-2.007, 0.0, -2.838], [-6.021, 0.0, -2.838], [-4.014, -12.041, -1.419], [-4.014, -8.028, -1.419], [-8.028, -12.041, -1.419], [-8.028, -8.028, -1.419], [-8.028, -4.014, -1.419], [-4.014, -4.014, -1.419], [-4.014, -10.034, 0.0], [-4.014, -6.021, 0.0], [-8.028, -10.034, 0.0], [-8.028, -6.021, 0.0], [-8.028, -2.007, 0.0], [-4.014, -2.007, 0.0], [-6.021, -2.007, 1.419], [-10.034, -10.034, 1.419], [-2.007, -2.007, 1.419], [-6.021, -10.034, 1.419], [-6.021, -6.021, 1.419], [-2.007, -6.021, 1.419], [-10.034, -12.041, 2.838], [-10.034, -8.028, 2.838], [-6.021, -12.041, 2.838], [-6.021, -8.028, 2.838], [-6.021, -4.014, 2.838], [-2.007, -4.014, 2.838], [-4.014, -4.014, 4.257], [-8.028, -12.041, 4.257], [-8.028, -4.014, 4.257], [-4.014, -12.041, 4.257], [-4.014, -8.028, 4.257], [-8.028, -8.028, 4.257], [-4.047, -2.0, 5.646], [-8.028, -10.036, 5.697], [-7.977, -1.994, 5.69], [-4.015, -10.035, 5.703], [-4.064, -6.035, 5.69], [-7.994, -6.029, 5.646], [-2.026, -1.959, 6.997], [-10.015, -6.076, 6.998], [-6.023, -10.026, 7.132], [-10.034, -10.049, 7.13], [-5.975, -2.023, 7.17], [-6.066, -6.012, 7.171], [-2.005, -4.018, 8.261], [-5.96, -12.067, 8.504], [-10.099, -8.012, 8.501], [-6.02, -4.02, 8.613], [-6.163, -8.038, 8.638], [-5.883, 0.002, 8.633], [-7.969, -0.794, 9.831], [-4.072, -7.237, 9.829], [-8.34, -3.516, 9.937], [-3.697, -4.52, 9.935], [-3.797, -0.08, 10.188], [-8.256, -7.955, 10.194], [-6.02, -4.023, 11.253], [-10.136, -11.236, 11.36], [-5.919, -8.847, 11.341], [-1.908, -1.661, 11.48], [-10.135, -6.388, 11.485], [-8.026, -10.041, 11.791], [-8.026, -5.261, 11.883], [-4.015, -2.787, 11.878], [-6.021, -11.244, 12.032], [-10.031, -8.84, 12.046], [-2.008, -4.024, 12.028], [-6.005, -6.426, 12.042], [-6.036, -1.623, 12.044], [-8.017, -0.381, 12.234], [-4.026, -7.67, 12.232], [-4.044, -0.398, 12.889], [-7.988, -7.651, 12.898], [-4.015, -10.045, 12.953], [-7.984, -2.873, 12.926], [-4.061, -5.176, 12.923], [-9.405, -5.242, 14.188], [-2.632, -2.808, 14.187], [-9.387, -10.044, 14.209], [-6.663, -10.041, 14.208], [-6.66, -5.208, 14.196], [-5.381, -2.843, 14.188], [-1.384, -0.443, 14.266], [-2.628, -7.603, 14.269], [-5.407, -7.681, 14.274], [-6.628, -0.36, 14.265], [-3.995, -5.236, 15.607], [-8.02, -7.648, 15.598], [-4.011, -0.398, 15.592], [-4.016, -10.042, 15.636], [-8.046, -2.82, 15.605], [-4.006, -2.809, 16.326], [-8.035, -5.241, 16.348], [-8.025, -10.042, 16.37], [-4.012, -7.637, 16.402], [-8.024, -0.415, 16.398], [-2.008, -4.029, 16.436], [-6.018, -6.429, 16.429], [-6.019, -11.254, 16.442], [-10.033, -8.834, 16.444], [-6.019, -1.618, 16.413], [-2.006, -1.626, 17.223], [-6.018, -4.021, 17.183], [-6.019, -8.84, 17.227], [-10.04, -6.428, 17.238], [-10.027, -11.25, 17.218], [-3.396, -4.059, 18.554], [-7.405, -6.46, 18.573], [-7.41, -11.283, 18.573], [-3.396, -8.872, 18.596], [-7.404, -1.651, 18.57], [-4.629, -1.588, 18.555], [-8.651, -3.993, 18.563], [-8.644, -8.804, 18.588], [-4.63, -6.397, 18.584], [-4.624, -11.211, 18.572], [-6.021, -4.023, 19.9], [-10.023, -6.449, 19.948], [-10.029, -11.244, 19.928], [-6.025, -8.829, 19.942], [-2.004, -1.619, 19.931], [-6.018, -1.617, 20.722], [-2.003, -4.037, 20.734], [-10.032, -8.842, 20.755], [-6.017, -6.424, 20.746], [-6.019, -11.241, 20.727], [-4.014, -2.831, 20.727], [-8.02, -5.227, 20.762], [-8.027, -10.043, 20.772], [-4.013, -7.634, 20.772], [-8.022, -0.404, 20.738], [-4.003, -0.429, 21.573], [-8.031, -2.805, 21.574], [-8.022, -7.637, 21.621], [-4.012, -5.229, 21.582], [-4.016, -10.037, 21.581]]}}, {"contact_face": "(001)", "contact_strains_percent": [-5.3, -5.5], "area_angstrom2": 64.4, "formula": "Al80As28Cu20", "electron_barrier_eV": 0.91, "hole_barrier_eV": 1.08, "interface_energy_J_per_m2": 0.97, "k_mesh": [4, 4, 1], "largest_force_eV_per_angstrom": 0.034, "relaxation_settled": true, "thickest_mixed_layer_angstrom": 0.0, "contact_atoms": 68, "contact_atoms_over_3.6_angstrom_from_the_semiconductors": 52, "structure_from_the_learned_potential": {"lattice_angstrom": [[8.028, 0.0, 0.0], [0.0, 8.028, 0.0], [-2.015, 2.004, 37.17]], "species": ["Al", "Al", "Al", "Al", "Al", "Al", "Al", "Al", "Cu", "Cu", "Cu", "Cu", "Al", "Al", "Al", "Al", "Al", "Al", "Al", "Al", "Al", "Al", "Al", "Al", "As", "As", "As", "As", "Al", "Al", "Al", "Al", "As", "As", "As", "As", "Al", "Al", "Al", "Al", "As", "As", "As", "As", "Al", "Al", "Al", "Al", "As", "As", "As", "As", "Al", "Al", "Al", "Al", "As", "As", "As", "As", "Al", "Al", "Al", "Al", "As", "As", "As", "As", "Al", "Al", "Al", "Al", "As", "As", "As", "As", "Al", "Al", "Al", "Al", "Al", "Al", "Al", "Al", "Al", "Al", "Al", "Al", "Cu", "Cu", "Cu", "Cu", "Al", "Al", "Al", "Al", "Al", "Al", "Al", "Al", "Cu", "Cu", "Cu", "Cu", "Al", "Al", "Al", "Al", "Al", "Al", "Al", "Al", "Cu", "Cu", "Cu", "Cu", "Al", "Al", "Al", "Al", "Al", "Al", "Al", "Al", "Cu", "Cu", "Cu", "Cu"], "cartesian_positions_angstrom": [[2.004, 7.397, -14.724], [6.018, 3.383, -14.724], [6.018, 0.647, -14.72], [2.004, 4.661, -14.72], [0.628, 2.012, -14.661], [7.391, 6.028, -14.659], [4.642, 6.026, -14.661], [3.378, 2.014, -14.659], [4.009, 0.004, -13.339], [8.023, 4.017, -13.339], [8.024, 0.005, -13.339], [4.01, 4.019, -13.339], [2.004, 0.028, -11.996], [6.018, 4.042, -11.996], [6.017, 7.993, -11.998], [2.003, 3.979, -11.998], [8.008, 2.009, -11.838], [3.994, 6.023, -11.838], [8.041, 6.023, -11.838], [4.027, 2.009, -11.838], [6.017, 6.019, -10.024], [2.006, 6.017, -10.022], [2.003, 2.005, -10.024], [6.019, 2.003, -10.022], [2.007, 4.011, -8.538], [2.007, 8.024, -8.54], [6.021, 8.025, -8.538], [6.021, 4.011, -8.54], [4.013, 0.0, -7.1], [8.027, 4.014, -7.1], [4.014, 4.013, -7.1], [8.028, -0.0, -7.1], [4.014, 6.02, -5.692], [4.013, 2.006, -5.692], [8.027, 6.02, -5.692], [8.028, 2.006, -5.692], [6.021, 2.007, -4.257], [6.021, 6.021, -4.257], [2.007, 2.007, -4.257], [2.007, 6.021, -4.257], [6.021, 4.014, -2.838], [6.021, 0.0, -2.838], [2.007, 4.014, -2.838], [2.007, 0.0, -2.838], [0.0, 0.0, -1.419], [0.0, 4.014, -1.419], [4.014, 0.0, -1.419], [4.014, 4.014, -1.419], [0.0, 2.007, 0.0], [0.0, 6.021, 0.0], [4.014, 2.007, 0.0], [4.014, 6.021, 0.0], [2.007, 6.021, 1.419], [2.007, 2.007, 1.419], [6.021, 6.021, 1.419], [6.021, 2.007, 1.419], [2.007, 0.0, 2.838], [2.007, 4.014, 2.838], [6.021, 0.0, 2.838], [6.021, 4.014, 2.838], [4.014, 4.014, 4.257], [4.014, 0.0, 4.257], [8.028, 4.014, 4.257], [8.028, 0.0, 4.257], [4.015, 6.021, 5.692], [4.015, 2.006, 5.692], [8.029, 6.02, 5.692], [8.029, 2.007, 5.692], [6.022, 6.022, 7.1], [2.008, 2.008, 7.1], [2.008, 6.022, 7.1], [6.022, 2.008, 7.1], [6.019, 4.015, 8.537], [2.006, 4.015, 8.537], [6.019, 8.029, 8.537], [2.005, 0.001, 8.538], [8.024, 8.026, 10.016], [4.011, 8.024, 10.019], [8.025, 4.011, 10.019], [4.011, 4.012, 10.017], [4.001, 6.003, 11.835], [8.014, 6.039, 11.835], [8.015, 1.989, 11.835], [4.001, 2.025, 11.835], [2.031, 0.002, 11.995], [6.045, 4.016, 11.995], [1.964, 4.017, 11.997], [5.977, 0.003, 11.997], [1.993, 2.01, 13.335], [6.007, 6.023, 13.335], [1.993, 6.024, 13.336], [6.007, 2.01, 13.336], [8.016, 5.394, 14.654], [4.002, 1.38, 14.654], [4.002, 6.659, 14.656], [8.016, 2.646, 14.657], [2.634, 4.018, 14.72], [1.355, 0.005, 14.718], [5.368, 4.019, 14.718], [6.649, 0.004, 14.72], [1.994, 6.024, 15.965], [6.007, 2.011, 15.965], [6.008, 6.025, 15.966], [1.995, 2.011, 15.966], [6.657, 4.018, 17.281], [2.644, 0.004, 17.282], [4.002, 5.381, 17.279], [8.016, 1.367, 17.279], [1.347, 4.019, 17.284], [5.361, 0.005, 17.284], [4.002, 2.658, 17.282], [8.016, 6.672, 17.282], [6.008, 6.023, 18.581], [1.994, 2.01, 18.581], [1.995, 6.025, 18.582], [6.009, 2.011, 18.582], [2.642, 4.017, 19.884], [6.656, 0.003, 19.884], [8.017, 5.377, 19.884], [4.003, 1.364, 19.884], [5.364, 4.019, 19.888], [1.351, 0.005, 19.888], [8.017, 2.661, 19.885], [4.003, 6.675, 19.885], [1.994, 6.022, 21.197], [6.008, 2.009, 21.197], [6.01, 6.025, 21.198], [1.996, 2.011, 21.198]]}, "structure_relaxed_in_r2scan": {"lattice_angstrom": [[8.028, 0.0, 0.0], [0.0, 8.028, 0.0], [-2.016, 2.0, 37.142]], "species": ["Al", "Al", "Al", "Al", "Al", "Al", "Al", "Al", "Cu", "Cu", "Cu", "Cu", "Al", "Al", "Al", "Al", "Al", "Al", "Al", "Al", "Al", "Al", "Al", "Al", "As", "As", "As", "As", "Al", "Al", "Al", "Al", "As", "As", "As", "As", "Al", "Al", "Al", "Al", "As", "As", "As", "As", "Al", "Al", "Al", "Al", "As", "As", "As", "As", "Al", "Al", "Al", "Al", "As", "As", "As", "As", "Al", "Al", "Al", "Al", "As", "As", "As", "As", "Al", "Al", "Al", "Al", "As", "As", "As", "As", "Al", "Al", "Al", "Al", "Al", "Al", "Al", "Al", "Al", "Al", "Al", "Al", "Cu", "Cu", "Cu", "Cu", "Al", "Al", "Al", "Al", "Al", "Al", "Al", "Al", "Cu", "Cu", "Cu", "Cu", "Al", "Al", "Al", "Al", "Al", "Al", "Al", "Al", "Cu", "Cu", "Cu", "Cu", "Al", "Al", "Al", "Al", "Al", "Al", "Al", "Al", "Cu", "Cu", "Cu", "Cu"], "cartesian_positions_angstrom": [[2.004, 7.408, -14.755], [6.018, 3.394, -14.755], [6.018, 0.641, -14.754], [2.004, 4.655, -14.754], [0.644, 2.016, -14.691], [7.377, 6.03, -14.69], [4.658, 6.03, -14.691], [3.363, 2.016, -14.69], [4.011, 0.009, -13.366], [8.024, 4.022, -13.366], [8.025, 0.008, -13.366], [4.011, 4.022, -13.366], [2.004, 0.027, -11.986], [6.018, 4.041, -11.986], [6.018, 8.014, -11.987], [2.004, 4.0, -11.987], [8.021, 2.015, -11.853], [4.007, 6.028, -11.853], [8.029, 6.028, -11.853], [4.016, 2.015, -11.853], [6.018, 6.027, -10.028], [2.005, 6.027, -10.032], [2.004, 2.013, -10.028], [6.019, 2.013, -10.032], [2.006, 4.021, -8.526], [2.006, 8.031, -8.526], [6.02, 8.035, -8.526], [6.02, 4.018, -8.526], [4.013, 0.003, -7.096], [8.027, 4.017, -7.096], [4.013, 4.017, -7.096], [8.027, 0.003, -7.096], [4.014, 6.024, -5.679], [4.013, 2.01, -5.679], [8.027, 6.023, -5.679], [8.028, 2.01, -5.679], [6.021, 2.007, -4.257], [6.021, 6.021, -4.257], [2.007, 2.007, -4.257], [2.007, 6.021, -4.257], [6.021, 4.014, -2.838], [6.021, 0.0, -2.838], [2.007, 4.014, -2.838], [2.007, 0.0, -2.838], [0.0, 0.0, -1.419], [0.0, 4.014, -1.419], [4.014, 0.0, -1.419], [4.014, 4.014, -1.419], [0.0, 2.007, 0.0], [0.0, 6.021, 0.0], [4.014, 2.007, 0.0], [4.014, 6.021, 0.0], [2.007, 6.021, 1.419], [2.007, 2.007, 1.419], [6.021, 6.021, 1.419], [6.021, 2.007, 1.419], [2.007, 0.0, 2.838], [2.007, 4.014, 2.838], [6.021, 0.0, 2.838], [6.021, 4.014, 2.838], [4.014, 4.014, 4.257], [4.014, 0.0, 4.257], [8.028, 4.014, 4.257], [8.028, 0.0, 4.257], [4.013, 6.021, 5.678], [4.013, 2.006, 5.678], [8.026, 6.02, 5.678], [8.026, 2.008, 5.678], [6.019, 6.021, 7.094], [2.005, 2.007, 7.094], [2.005, 6.021, 7.094], [6.019, 2.007, 7.094], [6.013, 4.014, 8.524], [2.003, 4.014, 8.524], [6.017, 8.028, 8.524], [2.0, 0.0, 8.524], [8.022, 8.027, 10.03], [4.007, 8.027, 10.026], [8.021, 4.013, 10.026], [4.008, 4.013, 10.03], [4.004, 6.017, 11.852], [8.018, 6.025, 11.851], [8.018, 2.003, 11.852], [4.004, 2.011, 11.851], [2.018, 0.001, 11.986], [6.032, 4.015, 11.986], [1.977, 4.015, 11.985], [5.991, 0.001, 11.985], [1.996, 2.009, 13.365], [6.01, 6.022, 13.365], [1.996, 6.022, 13.365], [6.01, 2.008, 13.365], [8.016, 5.376, 14.691], [4.002, 1.362, 14.691], [4.002, 6.67, 14.691], [8.016, 2.656, 14.691], [2.624, 4.016, 14.755], [1.366, 0.002, 14.754], [5.38, 4.016, 14.754], [6.638, 0.002, 14.755], [1.995, 6.023, 15.984], [6.009, 2.009, 15.984], [6.009, 6.023, 15.984], [1.995, 2.009, 15.984], [6.662, 4.016, 17.291], [2.648, 0.003, 17.291], [4.002, 5.362, 17.301], [8.015, 1.349, 17.301], [1.341, 4.016, 17.291], [5.355, 0.003, 17.291], [4.002, 2.67, 17.3], [8.015, 6.684, 17.3], [6.008, 6.023, 18.573], [1.995, 2.01, 18.573], [1.995, 6.024, 18.573], [6.008, 2.01, 18.573], [2.655, 4.017, 19.846], [6.669, 0.003, 19.846], [8.015, 5.369, 19.855], [4.002, 1.355, 19.855], [5.348, 4.017, 19.846], [1.334, 0.003, 19.846], [8.015, 2.664, 19.855], [4.002, 6.678, 19.855], [1.994, 6.024, 21.161], [6.008, 2.01, 21.161], [6.009, 6.024, 21.161], [1.996, 2.01, 21.161]]}}], "notes_on_the_results": {"notes": ["the search could add or remove atoms at the chemical potentials given, as if from a reservoir, and the interface energy includes what that gained; had the two crystals been their only source, with pure elements left over, the same cells would give 1.07 J/m², or less if those elements reacted in turn"]}, "run_times": ["structure search with the learned potential PET-MAD, 6 runs (128 to 201 atoms): 458 to 1,168 s each on 16 vCPUs (AMD EPYC, Intel Xeon).", "r²SCAN relaxation in our DFT code, 4 runs (128 to 201 atoms): 61 to 388 s each on 16 vCPUs (AMD EPYC, Intel Xeon).", "r²SCAN single point in our DFT code (201 atoms): 1,317 s on 16 vCPUs (Intel Xeon).", "r²SCAN single point in our DFT code, 3 runs (128 to 200 atoms): 84 to 255 s each on 16 vCPUs (AMD EPYC)."]}